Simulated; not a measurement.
{"material": "amorphous In₆₀Zn₂₅W₁₅ oxide", "family": "amorphous oxide semiconductors", "design": {"base": "In", "second": "Zn", "second_percent": 25, "third": "W", "third_percent": 15, "fourth": null, "fourth_percent": 0}, "nominal_atomic_percent": {"In": 23.08, "O": 61.54, "W": 5.77, "Zn": 9.62}, "method": "The learned potential PET-MAD-S 1.6 cooled 6 melts of about 104 atoms (starting temperature 3200 to 3500 K) at 69 to 220 K/ps, with its pressure corrected to DFT's, to 45% of their starting temperature, and then to 300 K in a few ps. r²SCAN+rVV10 then relaxed each glass's atoms and volume at 0 K. Springs kept the hot anions from pairing. So fast a quench leaves more disorder than a real glass has, and the composition may really crystallise or unmix. VASP then calculated the cells in r²SCAN+rVV10 at one k-point, without spin. A cell counts as relaxed if no force is over 0.15 eV/Å. A learned potential proposes how the ions follow a strain or a field, and directions in which it slides are pinned. That can leave one cell's modulus a fifth too high. The moduli are Voigt's averages, an upper bound. Neighbours are counted within 1.32 times the cation's usual distance to its three nearest anions, and their means are over the cations. The mean bond length averages each kind of bond's median. The formation energy is from the elements' crystals and molecules, whose runs had their own cutoff and k-meshes, with no correction. The electrons' responses are plain r²SCAN's. ε∞ is from our DFT code, by perturbation theory on a 3×3×3 mesh, with the cells as VASP had relaxed them. The ions' part of κ is VASP's, with Born charges from a finite field at one k-point. The spectrum is VASP's, of independent electrons on a 3×3×3 mesh, with the empty bands raised by HSE06's shift. Tauc's line is fitted where α is 30,000 to 200,000 per cm, and no gap is given where it ends well below the cells' lowest transitions. The index is at 633 nm, from our DFT code's ε∞, with that spectrum's dispersion.", "check_against_measurements": {"summary": "Against measurements on dense films and bulk glasses of oxides and oxynitrides, this method's mean error, and its root-mean-square error in a change, were: density 1% low and 5% (45 cases); Young's modulus 18% low and 21% (29 cases); index 1% high and 3% (34 cases); dielectric constant κ 3% low and 37% (76 cases); Tauc gap 13% low and 23% (31 cases, and 1 with no value). Over amorphous materials of all sorts, they were 1% high and 2% for 50 bond lengths, and 1% high and 13% for 53 coordination numbers. No formation energy or thermal conductivity was compared. Those cases had ε∞ from VASP's finite field at one k-point, so the index and κ with our DFT code's ε∞ haven't been compared with measurements.", "properties": {"density": {"bar": "met", "least_change_taken_as_resolved": "12%"}, "Young's modulus": {"bar": "missed, with an error in a change of 21% (23% among films), against a bar of 11% and 64% for predicting no change", "least_change_taken_as_resolved": "26%"}, "refractive index": {"bar": "missed, with an error in a change of 4.1% among films, against a bar of 3.5% and 19% for predicting no change", "least_change_taken_as_resolved": "7%"}, "dielectric constant κ": {"bar": "missed, with an error in a change of 37% (45% among films), against a bar of 15% and 90% for predicting no change", "least_change_taken_as_resolved": "57%"}, "mean bond length": {"bar": "missed, with an error in a change of 2.7% among films, against a bar of 2% and 22% for predicting no change", "least_change_taken_as_resolved": "4%"}, "mean coordination number": {"bar": "missed, with an error in a change of 13% (15% among films), against a bar of 10% and 69% for predicting no change", "least_change_taken_as_resolved": "17%"}}}, "density_g_per_cm3": {"mean": 6.748, "standard_error": 0.048, "cells": 6}, "youngs_modulus_gpa": {"mean": 96.019, "standard_error": 2.974, "cells": 6}, "refractive_index": {"mean": 2.153, "standard_error": 0.009, "cells": 4}, "static_dielectric_constant": {"mean": 17.5, "standard_error": 0.761, "cells": 4}, "tauc_gap_ev": {"mean": 2.948, "standard_error": 0.036, "cells": 4}, "mean_coordination": {"mean": 5.308, "standard_error": 0.035, "cells": 6}, "mean_bond_length_angstrom": {"mean": 2.084, "standard_error": 0.001, "cells": 6}, "formation_energy_ev_per_atom": {"mean": -1.845, "standard_error": 0.004, "cells": 6}, "reuss_lower_bound_on_youngs_modulus_gpa": 91.082, "neighbours": {"In": {"O": {"number": 5.66, "median_distance_angstrom": 2.161}}, "O": {"In": {"number": 2.122, "median_distance_angstrom": 2.161}, "W": {"number": 0.492, "median_distance_angstrom": 1.867}, "Zn": {"number": 0.703, "median_distance_angstrom": 2.003}}, "W": {"O": {"number": 5.25, "median_distance_angstrom": 1.867}}, "Zn": {"O": {"number": 4.5, "median_distance_angstrom": 2.003}}}, "spectrum": {"note": "Near and below the gap it includes the defect states that so fast a quench leaves.", "photon_energy_ev": [1.9, 2.4, 2.9, 3.4, 3.9, 4.4, 4.9, 5.4, 5.9], "epsilon_2": [0.0, 0.0, 0.031, 0.262, 0.741, 1.427, 2.126, 2.997, 3.52]}, "notes_on_the_results": {"remarks": ["1 of the 6 melts showed Bragg peaks at first, and ended amorphous only when cooled again, faster.", "HSE06's highest filled and lowest empty levels at Γ, which may be a defect's, lie 2.83, 2.75, 2.56, 2.93 eV apart in the cells. It puts the six levels on each side of the gap 1.11 eV further apart, on average, than r²SCAN does.", "Tauc's line is fitted to the cells' mean r²SCAN spectrum of independent electrons, raised by that much, where α is 30,000 to 200,000 cm⁻¹. α first reaches 10,000 cm⁻¹ at 3.25 eV and 100,000 cm⁻¹ at 4.25 eV.", "The cells' own indices are 2.148, 2.158, 2.133, 2.173, and those cells' mean density is 6.772 g/cm³."]}, "run_times": ["r²SCAN response to a field in our DFT code, 4 runs (104 atoms): 32 to 40 s each on one H100."]}